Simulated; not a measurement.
{"formula": "PtAt2Br2", "space_group": "Cmmm", "property": "refractive index and optical absorption", "method": {"name": "r²SCAN+rVV10 by independent particles, moved to HSE06's gap, without excitons, local fields, phonons or spin–orbit coupling", "program": "dft", "known_error": "In our test on PbTe, whose gap spin–orbit coupling nearly closes, this method falsely made it a solar cell of 28% efficiency."}, "notes": ["The onsets share the error of HSE06's gap. In our tests on nine compounds of Pd, Pt or Ir without moments, none an oxide, fluoride or chloride, HSE06 missed the measured gap by 0.3 eV on average, either way.", "Coordinates of k are in the reciprocal axes of the conventional cell.", "The remaining notes are on the crystal's structure and ground state.", "Nearly all the compounds of At from which the hull is built are copies of like elements' compounds, so a missing competing phase is likelier than usual.", "Spin–orbit coupling, left out unless a result names it, is strong in At. In our r²SCAN tests it raised four astatides' formation energies by 0.2 eV per At atom, lowered KAtF₄'s by as much, and narrowed the astatides' gaps by up to 0.9 eV.", "With spin–orbit coupling a gap in r²SCAN+rVV10 is usually too narrow, so it needn't be nearer the real one than the gap without."], "caution": "Some of these results are doubtful; see the notes after them.", "values": {"refractive_index_at_long_wavelengths": 3.35, "electronic_permittivity": 11.2, "refractive_index_at_589_nm": 4.34, "refractive_index_at_589_nm_by_polarisation": {"along a": 2.61, "along b": 4.62, "along c": 5.33}, "birefringence_at_long_wavelengths": 0.582, "birefringence_at_589_nm": 2.717, "abbe_number": null, "onset_of_direct_absorption_at_1_per_μm_eV": 0.99, "onset_above_band_gap_eV": 0.32, "onset_of_direct_absorption_at_10_per_μm_eV": 1.73, "direct_absorption_at_589_nm_per_μm": 26, "efficiency_of_an_ideal_solar_cell_0.5_μm_thick_by_direct_absorption_percent": 17.6}, "structure": {"cell": {"a": 8.359, "b": 9.146, "c": 4.094}, "sites": [["Pt", "2a", 0, 0, 0], ["At", "4j", 0, 0.2048, 0.5], ["Br", "4g", 0.2981, 0, 0]], "relaxed_in": "r²SCAN+rVV10", "starting_structure": "a guess, made by putting other elements into another crystal's structure, with its cell estimated from like compounds, by learned potentials and a fit to DFT's volumes"}, "ground_state": {"method": "r²SCAN+rVV10", "program": "dft", "energy_above_hull_meV_per_atom": 0, "magnetic_order": "none"}, "notes_on_the_results": {"notes": ["Spin–orbit coupling takes much of HSE06's gap, so this spectrum, which lacks it, may be far from the real one.", "Every transition is moved up by 0.65 eV, which makes the least direct gap 0.89 eV, as in HSE06. The band gap in HSE06 is 0.67 eV, and without phonons nothing is absorbed between the two.", "The transition across r²SCAN+rVV10's least direct gap, at the zone-boundary point k = (0, 1, 0), is forbidden or nearly so: its Kane energy 2|p|²/m is under 0.01 eV. The first transition at that point whose mean Kane energy is 1 eV or more lies 1.25 eV higher.", "Some polarisation reaches 1 per μm at 0.97 eV, and at 1.29 eV all of them do, a spread of 0.32 eV. By axis, it is first reached at 0.97 eV along a, 1.29 eV along b and 1.26 eV along c.", "Up to 8 eV, the mean ε₂, smoothed by 0.1 eV, has a peak of 16 at 2.7 eV.", "Light of 589 nm lies above the direct gap, so the index there is the real part of a complex one, which we haven't tested and which can change fast with the wavelength. The mean index doesn't rise from 656 nm to 486, where it is 4.09 and 3.55, so it has no Abbe number.", "Sunlight (AM1.5G) offers 61.1 mA/cm² above the band gap of 0.67 eV, of which a film 500 nm thick on a mirror, with no reflection at its front, absorbs 49.2 by direct transitions. With only the radiative loss of a perfect absorber with that gap, a film's efficiency would be 17.6%. That is as uncertain as the absorption near the edge.", "The shift exceeds the gap that it corrects, so the strength of the absorption near the edge is uncertain. Local fields would lower the index and the absorption most for light polarised perpendicular to its chains. If p, d or f levels of Pt and At form a band edge, spin–orbit coupling mixes them, which can brighten a weak or forbidden transition, though not one that parity forbids, and can shrink the spread between polarisations.", "Spin–orbit coupling, which is left out, narrows the least direct gap by 0.36 eV, and may move the onsets by as much. A solar cell's efficiency could be far from this one.", "Spin–orbit coupling may invert these bands, which would make this spectrum's edge false.", "The remaining notes are on the crystal's structure and ground state.", "In r²SCAN+rVV10, a gap as narrow as this crystal's is often half the real one, or less.", "Spin–orbit coupling takes the ground state's density of states at the Fermi level from 0.00 to 0.05 per eV per atom."]}, "run_times": {"this_property": ["HSE06 single point with band energies, 3 runs (5 atoms, 147 k-points): from 40 s (bands at 21 k-points) to 41 s (bands at 20 k-points) on 16 vCPUs (Intel Xeon), summing to 2.0 min.", "HSE06 single point (5 atoms, 147 k-points): 37 s on 16 vCPUs (Intel Xeon).", "r²SCAN+rVV10 single point with independent-particle optics, 2 runs (5 atoms, 216 k-points): 22 s (1 k-point for the optics, 13 empty bands) and 4.2 min (33 empty bands, k·p interpolation between the k-points) on 4 vCPUs (Intel Xeon).", "Together these used 61 vCPU-minutes."]}}